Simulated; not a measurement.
{"formula": "LiBaScF6", "space_group": "P-31c", "property": "Bader charges", "method": {"name": "r²SCAN, with Bader's analysis of the density", "program": "our DFT code", "known_error": "In our tests on over 100 crystals, our DFT code's and VASP's mean charges of an element differed by 0.01 e in the median, and by about 0.3 e at most, in perchlorates, where our DFT code's match a calculation with all the electrons."}, "notes": ["A Bader charge is not an oxidation state: in a salt it's usually smaller, and in an alloy it also counts how the atoms share the space.", "Our own script averages the atoms' charges, and gives any maximum of the density on a bond between two like atoms of a non-metal or metalloid to those atoms.", "The remaining notes are on the crystal's structure and ground state.", "The gap of a halide in r²SCAN is typically 25 to 35% too narrow, by our tests."], "structure": {"cell": {"a": 5.343, "c": 11.206}, "sites": [["Li", "2c", "1/3", "2/3", 0.25], ["Ba", "2b", 0, 0, 0], ["Sc", "2d", "2/3", "1/3", 0.25], ["F", "12i", 0.0032, 0.3801, 0.648]], "relaxed_in": "r²SCAN", "starting_structure": "a calculated one from the Alexandria database"}, "values": {"mean_charges_e": {"Li": 0.92, "Ba": 1.77, "Sc": 2.23, "F": -0.82}, "mean_basin_volumes_Å3": {"Li": 3.0, "Ba": 26.1, "Sc": 8.1, "F": 16.6}}, "ground_state": {"method": "r²SCAN", "program": "our DFT code", "energy_above_hull_meV_per_atom": 39, "magnetic_order": "none"}, "run_times": {"this_property": ["Our DFT code, r²SCAN single point with Bader charges (18 atoms, 196 k-points): 26 s on 4 vCPUs (Intel Xeon)."]}}